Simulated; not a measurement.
{"formula": "Mg3P2", "space_group": "Ia-3", "property": "spin–orbit splittings at the band edges", "method": {"name": "r²SCAN with spin–orbit coupling", "program": "dft", "known_error": "In our tests on 11 semiconductors with no atom heavier than tellurium, r²SCAN's split-off energies were typically 5% under the measured ones (in Carrier and Wei, arXiv:cond-mat/0403409), while its gaps are usually too narrow, and its spin splittings have had only one test against measurement (Sakano et al., arXiv:1205.3005)."}, "notes": ["The bands, and so the gap, were made self-consistent with spin–orbit coupling, with no atom moved.", "The crystal has an inversion, which with time reversal keeps every level twofold, so no band's spins are split.", "The remaining notes are on the crystal's structure and ground state.", "The gap in r²SCAN is typically 20 to 30% too narrow, by our tests."], "structure": {"cell": {"a": 12.011}, "sites": [["Mg", "48e", 0.1038, 0.1362, 0.6299], ["P", "8a", 0, 0, 0], ["P", "24d", 0.2737, 0, 0.25]], "relaxed_in": "r²SCAN", "starting_structure": "a measured one from the Crystallography Open Database"}, "values": {"r²SCAN_gap_without_the_coupling_eV": 1.97, "r²SCAN_gap_with_the_coupling_eV": 1.95, "valence_top_at": "Γ", "conduction_bottom_at": "Γ", "valence_split_off_energy_eV": 0.051, "valence_spin_splitting_meV": 0, "valence_spin_splitting_coefficient_α_eV_Å": 0, "conduction_spin_splitting_meV": 0, "conduction_spin_splitting_coefficient_α_eV_Å": 0}, "measured": ["Measured: band gap 1.6 eV (approximate value)."], "ground_state": {"method": "r²SCAN", "program": "dft", "energy_above_hull_meV_per_atom": 0, "magnetic_order": "none"}, "notes_on_the_results": {"notes": ["Without the coupling, the valence edge at Γ is a threefold level. With it, the edge there is fourfold, counting spins, and a twofold level lies 51 meV lower, which is the split-off energy.", "Without the coupling, the conduction edge isn't a threefold level that lies clear of the other bands, so it gets no split-off energy."]}, "run_times": {"this_property": ["r²SCAN+SOC single point with band energies (40 atoms, 3×3×3 k-mesh, with a search for the band edges over many further k-points): 21 s on 16 vCPUs (AMD EPYC)."]}}